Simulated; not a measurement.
{"fragment": "SiHOH", "formula": "SiH2O", "face": "Mo₃Si(110)", "about": "Part of a network of reactions for the thermal atomic layer deposition of Mo3Si on itself. The slab was cut from the crystal at rev-vdW-DF2's lattice (a = 4.891 Å), and is 6.7 Å thick, with its lowest 44% of atoms held and Si outermost. In rev-vdW-DF2 it had the lowest surface energy of 15 endings of 5 low-index faces that aren't polar, each in its smallest cell, at chemical potentials midway between those of the film's equilibria with its two neighbouring solids. In rev-vdW-DF2's tests of this slab with Cl, CO and an adatom, a finer k-mesh than the energies' moved an energy of adsorption by up to 0.008 eV (0.5%), a wider cell (where the site was the same) by 0.005 eV (0.3%), and more held layers by 0.05 eV (3.1%), where the percentages are of those energies' mean size.", "method": "Plane-wave PAW DFT. rev-vdW-DF2 made the structures and vibrations, from starts that learned potentials proposed, and r²SCAN+rVV10, optB88-vdW and RPBE are single points on those structures. optB88-vdW is close kin to rev-vdW-DF2, so their agreement shows little, and RPBE has no dispersion, so it binds large fragments too weakly. A star marks what is adsorbed. Each fragment is alone in its cell on a clean face, where a film that grows is crowded and rough. Energies are electronic, with no zero-point energy unless they say so. The slab is Mo48Si24, with its lowest 32 atoms held, in a cell of 1.35 nm² by 22.5 Å, with a dipole correction. Its k-mesh is 2×2 shifted for structures and 3×3 shifted for energies, which are extrapolated from a Gaussian smearing of 0.2 eV. Each energy had a search for lower electronic states. rev-vdW-DF2's also tested for a magnet, and the other methods have spin only where it found one. Free molecules and solids were relaxed in rev-vdW-DF2 too, in cells and meshes of their own, and each method has one cutoff for them and the slab. Atoms count as bonded within 1.22 times the sum of their covalent radii plus 0.1 Å, and hollows of different stacking aren't told apart. Wavenumbers are with the slab held still, so by the reduced mass the stretch of a bond to one of its atoms is too low, by up to about half where that atom is much the lighter.", "search": "The learned potential PET-MAD relaxed 40 starts, which were made by docking it at random sites. It then tried 16 changes to the lowest. Another learned potential relaxed 96 more starts. DFT relaxed 4 of the proposed structures.", "known_errors": ["Against 9 binding energies of H, O and small molecules on Ru, Rh and Ir, derived from measurements, the mean absolute error was 0.33 eV (29% of the mean size) in rev-vdW-DF2, 0.49 (43%) in r²SCAN+rVV10, 0.33 (29%) in optB88-vdW and 0.29 (25%) in RPBE. In rev-vdW-DF2, all of them were too strong. RPBE's error is mostly that of NH₃ and two alkanes, which it binds too weakly or not at all. In rev-vdW-DF2, 7 differences between them of over 0.2 eV (0.61 on average) were 25% off, and 100% had the right sign. So rev-vdW-DF2 missed our pass mark (0.2 eV and 25%, with differences under 50% off and 85% right in sign). Trends between faces are barely tested. No measured case had a halogen, a precursor or a large ligand, or was on Mo or a compound.", "A random 75 early fragments were searched again, about three times as hard and from another seed. In rev-vdW-DF2 that found a state over 0.1 eV lower (3% of a mean formation energy) in 6 of them, by at most 0.8 eV. The larger ones among them had had about 50 to 65 starts on PET-MAD, where later ones have 112."], "first_starts_that_became_something_else_on_PET-MAD": {"SiOH* + H*": 3}, "formation_energy_eV": {"reaction": "H2O(g) + SiH4(g) → SiHOH* + 2 H2(g)", "rev-vdW-DF2": -1.74, "r²SCAN+rVV10": -1.85, "optB88-vdW": -1.65, "RPBE": -1.19, "range": "0.66 eV, 41% of their mean size (0.20 eV without RPBE)", "signs": "agree"}, "in_rev-vdW-DF2": {"bonded": "Si to 2 Mo and 2 Si; H to 1 Mo", "bonds_to_the_slab_Å": {"Si3–Mo(s)": [2.43, 2.56], "Si3–Si(s)": [2.48, 2.67], "H4–Mo(s)": [1.82]}, "own_bonds_Å": {"O1–H2": 0.97, "O1–Si3": 1.65, "Si3–H4": 1.71}, "bader_charge_e": -0.16, "bader_charges_e": {"O1": -1.37, "H2": 0.58, "Si3": 1.15, "H4": -0.52}, "work_function_eV": {"clean": 4.7, "with_it": 4.52}, "d_band_centre_of_the_bonded_atoms_when_clean_eV": -0.28, "largest_move_of_a_slab_atom_Å": 0.16, "wavenumbers_cm-1": "81 122 176 228 292 315 582 805 885 1112 1577 3710", "poses_and_their_eV_above_it_on_the_structures_mesh": [["Si to 2 Mo and 2 Si; H to 1 Mo", 0.0], ["O to 1 Mo; Si to 2 Mo and 1 Si", 0.19], ["Si to 1 Mo and 1 Si", 0.3]], "structure_Å": "O1 0.00 0.00 3.08; H2 0.21 -0.83 3.54; Si3 -0.05 -0.10 1.43; H4 -0.73 1.47 1.37; Mo(s) 0.17 -1.55 -0.50; Mo(s) -0.61 1.54 -0.45; Si(s) -2.22 -0.66 -0.01; Si(s) 1.83 0.66 0.00"}, "doubts": ["Some of these results are doubtful; see the notes after them."], "notes_on_the_results": {"doubts": ["In DFT 1 of its 4 starts didn't stay whole, and the lowest of those became SiOH* + H*, so this minimum may be a high and short-lived one, whose energy is no guide to how strongly the face binds it."]}, "run_times": ["a search for a fragment's poses with the learned potential PET-MAD (76 atoms): 167 s on 16 vCPUs (Intel Xeon).", "relaxations with a learned potential, and not DFT (76 atoms): 11 s on one shared H100.", "rev-vdW-DF2 relaxation of a slab, 5 runs (72 to 76 atoms): 31 to 142 s each on 16 vCPUs (AMD EPYC).", "rev-vdW-DF2 single point on a slab, with a search for lower electronic states, 3 runs (72 to 76 atoms): 19 to 357 s each on 16 vCPUs (AMD EPYC).", "r²SCAN+rVV10 single point on a slab, with a search for lower electronic states, 2 runs (72 to 76 atoms): 95 to 198 s each on 16 vCPUs (AMD EPYC).", "optB88-vdW single point on a slab, with a search for lower electronic states, 2 runs (72 to 76 atoms): 30 to 64 s each on 16 vCPUs (AMD EPYC).", "RPBE single point on a slab, with a search for lower electronic states, 2 runs (72 to 76 atoms): 39 to 59 s each on 16 vCPUs (AMD EPYC).", "rev-vdW-DF2 force constants of an adsorbate by finite differences in the DFT code (76 atoms): 596 s on 16 vCPUs (AMD EPYC)."]}